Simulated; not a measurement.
{"formula": "Mn2SiO4", "space_group": "Pnma", "property": "a first look at the mean thermal expansion and, from orthorhombic up, each axis's", "method": {"name": "quasi-harmonic phonons in a learned potential, starting from the crystal as relaxed in r²SCAN+U (U = 1.7 eV on Mn)", "program": "the learned potential PET-OMat", "settings": {"potential": "PET-OMat"}, "run_in": "PET-OMat", "by_quantity": ["bulk modulus: PET-OMat, Reuss's bound at 300 K, on a structure that the potential relaxed and DFT didn't", "Grüneisen parameter: PET-OMat, quasi-harmonic to first order, on a structure that the potential relaxed and DFT didn't, at 300 K", "heat capacity: PET-OMat, quasi-harmonic to first order, at constant pressure, on a structure that the potential relaxed and DFT didn't, at 300 K", "linear thermal expansion: PET-OMat, quasi-harmonic to first order, on a structure that the potential relaxed and DFT didn't, at 300 K; a mean over directions", "mean linear thermal expansion: PET-OMat, quasi-harmonic to first order, on a structure that the potential relaxed and DFT didn't; a mean over directions"], "in_general": "The potential, not DFT, relaxes the crystal, whose phonons are calculated with it pulled and pushed. Grüneisen's relation gives the expansion, at the volume of 0 K. A potential's phonons can change erratically with strain. Which axis expands most is often wrong. The potential gives the forces and stresses. Our own scripts relax the crystal and take its compliance and force constants by finite differences, phonopy interpolates those, and the scripts sum over the modes.", "caveats": ["The phonons are on a dense mesh, with the crystal pulled and pushed a little. The axes are those of its cell in Pnma, with a = 10.77, b = 6.36 and c = 4.95 Å. The values along them are very unsure: the length of our pulls alone can part two equivalent directions by 10 × 10⁻⁶/K, as it did when hcp Zr was treated as orthorhombic. It leaves out electrons, spins, defects, melting and other changes of phase, and any anharmonicity beyond the modes' shift with strain.", "This first-order formula was chosen here over the full quasi-harmonic one because it matched measured expansions better, and this crystal may have been among those compared."]}, "structure": {"cell": {"a": 10.587, "b": 6.272, "c": 4.903}, "sites": [["Mn", "4a", 0, 0, 0], ["Mn", "4c", 0.219, 0.25, 0.4862], ["Si", "4c", 0.4034, 0.25, 0.927], ["O", "4c", 0.0467, 0.25, 0.7104], ["O", "4c", 0.4063, 0.25, 0.2576], ["O", "8d", 0.164, 0.5415, 0.2867]], "relaxed_in": "r²SCAN+U (U = 1.7 eV on Mn)", "starting_structure": "a measured one from the Crystallography Open Database"}, "values": {"mean_linear_thermal_expansion_at_300_K_by_a_learned_potential_in_10⁻⁶/K": 11.5, "mean_linear_thermal_expansion_from_300_to_1000_K_by_a_learned_potential_in_10⁻⁶/K": 12.9, "mean_Grüneisen_parameter_at_300_K_by_a_learned_potential": 1.49, "thermal_pressure_coefficient_at_300_K_by_a_learned_potential_in_MPa/K": 3.77, "Reuss_bulk_modulus_at_300_K_by_a_learned_potential_in_GPa": "107.8 (and 112.4 at 0 K without vibrations)", "heat_capacity_at_constant_pressure_at_300_K_by_a_learned_potential_in_J/(K·mol_of_atoms)": 18.9, "thermal_expansion_along_a_at_300_K_by_a_learned_potential_in_10⁻⁶/K": 11.6, "thermal_expansion_along_b_at_300_K_by_a_learned_potential_in_10⁻⁶/K": 8.6, "thermal_expansion_along_c_at_300_K_by_a_learned_potential_in_10⁻⁶/K": 14.2}, "notes_on_the_results": {"notes": ["Thermal expansion, quasi-harmonic to first order, in the learned potential PET-OMat, which learned PBE. The potential itself relaxed the crystal, to 12.10 Å³ per atom, and every value here is for that structure, which DFT didn't relax. The phonons are on a dense mesh, with the crystal pulled and pushed a little. The axes are those of its cell in Pnma, with a = 10.77, b = 6.36 and c = 4.95 Å. The values along them are very unsure: the length of our pulls alone can part two equivalent directions by 10 × 10⁻⁶/K, as it did when hcp Zr was treated as orthorhombic. It leaves out electrons, spins, defects, melting and other changes of phase, and any anharmonicity beyond the modes' shift with strain. PET-OMat learned the oxides and fluorides of Mn with a Hubbard U. PET-OMat takes no spins as input, and learned mostly from parallel ones.", "At 300 K the mean linear coefficient is 11.5 × 10⁻⁶/K: 11.6 along a, 8.6 along b and 14.2 along c. The mean coefficient is 5.8 at 100 K, 9.8 at 200 K, 12.3 at 400 K, 12.7 at 500 K, 13.2 at 700 K and 13.4 at 1000 K, and averages 12.9 from 300 to 1000 K. The modes and the stiffness are kept as at 0 K, so a real crystal's coefficient usually rises further when hot.", "At 300 K the coefficient is the mean Grüneisen parameter, 1.49, times the heat capacity, 2.53 J/(K cm³), over three times the bulk modulus, 109.8 GPa by Reuss's bound, all at the volume that zero-point motion gives at 0 K. The first two multiply to the thermal pressure coefficient, by which the pressure rises at fixed volume: 3.77 MPa/K.", "The lowest third of the modes, at 147 cm⁻¹ on average and with 65% of their kinetic energy on Mn, have a Grüneisen parameter of 1.74, and add 5.7 × 10⁻⁶/K to the mean coefficient. For the middle third (306 cm⁻¹, 72% on O) those are 1.71 and 4.9, and for the highest (690 cm⁻¹, 72% on O) 0.54 and 0.8.", "If the cell were held, the thermal pressure would grow by 3.41 along a, 3.65 along b and 4.64 along c, in MPa/K. The compliances that turn that into strain, at the volume of 0 K, are S₁₁ = 10.2, S₂₂ = 7.96, S₃₃ = 5.77, S₁₂ = −3.82, S₁₃ = −2.00 and S₂₃ = −1.60 per TPa.", "Zero-point motion changes the static crystal's volume by +0.85%, and warming to 300 K by a further +0.64%. That takes the bulk modulus from the static crystal's 112.4 GPa to 107.8. The heat capacity at 300 K is 18.6 J/(K·mol of atoms) at constant volume, and 18.9 at constant pressure."]}, "run_times": {"this_calculation": ["The learned potential PET-OMat, relaxation (28 atoms): 13 s on 4 vCPUs (AMD EPYC).", "The learned potential PET-OMat, relaxation, and quasi-harmonic phonons in supercells (28-atom unit cell): 6.8 min on 4 vCPUs (AMD EPYC).", "Together these used 28 vCPU-minutes."]}}